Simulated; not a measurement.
{"formula": "LaMgSi", "space_group": "Pnma", "property": "plasma frequency and Fermi velocity", "method": {"name": "r²SCAN", "program": "The DFT code and BoltzTraP2 26.3.1", "known_error": "In our tests on 28 metals, its plasma frequencies missed the measured ones by 13% in the median and were mostly too high, most of all in the magnets Fe and FeSn, at 1.7 and 2.6 times the measured."}, "notes": ["BoltzTraP2 interpolated the bands from 138 irreducible k-points. The sums over the Fermi surface are at 300 K, without spin–orbit coupling. The plasma frequency is Drude's, unscreened. All electrons are taken to have one mean free path λ, which isn't calculated. Correlations that make electrons heavier are left out."], "caution": "The crystal's structure or ground state is in some doubt; see the notes after the results.", "values": {"plasma_frequency_eV": 2.2, "rms_fermi_velocity_1e5_m_per_s": 3.08, "resistivity_times_mean_free_path_1e-16_ohm_m2": 33.5, "lowest_plasma_frequency_eV": 1.97, "highest_plasma_frequency_eV": 2.47, "resistivity_times_mean_free_path_along_best_axis_1e-16_ohm_m2": 26.2, "resistivity_times_mean_free_path_along_worst_axis_1e-16_ohm_m2": 40.8}, "structure": {"cell": {"a": 7.518, "b": 4.393, "c": 8.877}, "sites": [["La", "4c", 0.0207, 0.25, 0.1745], ["Mg", "4c", 0.141, 0.25, 0.5573], ["Si", "4c", 0.2757, 0.25, 0.8855]], "relaxed_in": "r²SCAN", "starting_structure": "a calculated one from the Alexandria database"}, "ground_state": {"method": "r²SCAN", "program": "dft", "energy_above_hull_meV_per_atom": 34, "magnetic_order": "none"}, "notes_on_the_results": {"notes": ["The plasma frequency is 2.47 eV along b, 2.12 along c and 1.97 along a, with a root mean square of 2.20. On their own k-mesh, these sums have 0.48 states per eV and atom at the Fermi level.", "The resistivity times λ is 26.2 × 10⁻¹⁶ Ω m² along b, 37.3 along a and 40.8 along c, with a harmonic mean of 33.5.", "The remaining notes are on the crystal's structure and ground state.", "Another structure of this formula, one from Alexandria in space group I4/mmm, lies 10 meV per atom below the crystal."]}, "run_times": {"this_property": ["r²SCAN single point with band energies, 3 runs (12 atoms, 168 k-points): from 9 s (bands at 60 k-points) to 14 s (bands at 320 k-points) on 16 vCPUs (AMD EPYC), summing to 35 s.", "BoltzTraP2, band interpolation and Boltzmann transport, 2 runs (12 atoms, 5 bands): 3 s (60 irreducible k-points) and 3 s (138 irreducible k-points) on 4 vCPUs (AMD EPYC).", "Together these used 9.7 vCPU-minutes."]}}